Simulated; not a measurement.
{"formula": "MgCo2Mn4O12", "space_group": "C2", "property": "magnetic ordering temperature, exchange couplings and magnons", "method": {"name": "r²SCAN+U+rVV10 (U = 2.3 eV on Co and 1.7 eV on Mn) fit to collinear orders' energies, with a classical Monte Carlo", "program": "The DFT code and UppASD 6.0.2", "known_error": "On oxides and fluorides with a U it was mostly too low, and came within a quarter of the measured ordering temperature for 7 of 9 in our first test but only 1 of 11 in a second, where it gave 0.1 to 2 times the measured one, and it was far too high for a ferromagnetic iodide."}, "notes": ["These values belong to the calculated collinear order, which may well not be the real one, and another order would have others.", "The couplings are from the energies of collinear orders, with the relaxed crystal held. 22 runs were made, in cells of up to 38 atoms. The k-meshes have 24 to 50 points.", "The Curie–Weiss temperature is much rougher than an ordering temperature, and can have the wrong sign where couplings compete.", "A coupling's neighbours are the number of such pairs that an atom of its first site has, on average.", "With the same couplings, quantum spins S would have mean-field and Curie–Weiss temperatures (S + 1)/S times as large as these classical ones.", "With a U the couplings and magnons may still be too strong. Classical spins order too low, which can hide that in the temperature.", "An element's sites are numbered as they come in the structure.", "The remaining notes are on the crystal's structure and ground state.", "In our tests on oxides, the gap in r²SCAN with a U missed measured ones by 0.5 eV on average, and was about as often too wide as too narrow.", "r²SCAN+U+rVV10 can choose the wrong magnetic order, or give one to a crystal that really has none."], "caution": "Some of these results are doubtful; see the notes after them.", "structure": {"cell": {"a": 8.466, "b": 4.876, "c": 9.597, "beta": 99.4}, "sites": [["Mg", "2a", 0, -0.003, 0], ["Co", "4c", 0.2066, 0.1588, 0.2614], ["Mn", "4c", 0.0396, 0.6557, 0.2657], ["Mn", "4c", 0.128, 0.1585, 0.7346], ["O", "4c", 0.018, 0.3148, 0.1541], ["O", "4c", 0.0576, 0.9914, 0.3629], ["O", "4c", 0.1084, 0.4914, 0.6371], ["O", "4c", 0.1403, 0.8317, 0.8463], ["O", "4c", 0.1803, 0.8276, 0.1541], ["O", "4c", 0.2248, 0.4923, 0.3629]], "relaxed_in": "r²SCAN+U+rVV10 (U = 2.3 eV on Co and 1.7 eV on Mn)", "starting_structure": "a calculated one from the Alexandria database"}, "values": {"curie_temperature_K": 14, "mean_field_temperature_K": 41, "curie_weiss_temperature_K": 40, "model_keeps_the_order": true, "magnon_bandwidth_meV": 13, "mean_spins_with_what_they_induce_μB": {"Mn1": 3.0, "Mn2": 3.0}, "chief_couplings": [{"pair": "Mn1–Mn2", "distance_Å": 2.81, "neighbours": 1, "J_meV": 2.59}, {"pair": "Mn1–Mn2", "distance_Å": 2.81, "neighbours": 1, "J_meV": 2.11}, {"pair": "Mn1–Mn2", "distance_Å": 2.83, "neighbours": 1, "J_meV": 4.27}, {"pair": "Mn1–Mn2", "distance_Å": 5.62, "neighbours": 1, "J_meV": -1.4}, {"pair": "Mn1–Mn2", "distance_Å": 5.69, "neighbours": 1, "J_meV": 0.3}, {"pair": "Mn2–Mn2", "distance_Å": 4.88, "neighbours": 2, "J_meV": 0.86}, {"pair": "Mn2–Mn2", "distance_Å": 4.88, "neighbours": 2, "J_meV": 0.56}, {"pair": "Mn1–Mn1", "distance_Å": 4.88, "neighbours": 2, "J_meV": 1.18}]}, "ground_state": {"method": "r²SCAN+U+rVV10", "program": "dft", "energy_above_hull_meV_per_atom": 87, "magnetic_order": "ferromagnetic", "kind_of_order_is_decided_in_this_method": false}, "notes_on_the_results": {"notes": ["They are fitted to E = −Σ J e·e over pairs of unit vectors, so a positive J favours parallel spins. There are 16 couplings, out to 5.7 Å, which take in those of longer bonds. Of the couplings, 8 are too small to tell from none, and taken as none. The fit has no separate term for 2 bonds within that reach, the shortest at 5.64 Å, so their couplings are either missing or taken in by others. The fit misses the energies by 0.23 meV per spin, where those energies span 8.8 meV per spin. So large a misfit could hide weak couplings that matter, so the results are rough.", "All of one atom's couplings add up to: Mn1 +10.2, Mn2 +10.7 meV.", "In the model this order is stable against every small turn, so no spiral, canting or other order lies lower.", "In one direction its order has next to no stiffness, since its layers or chains are hardly coupled or since couplings cancel, and a lone layer or chain of such spins never quite orders. So the Monte Carlo's figure is only an estimate: the temperature at which the order spreads across the finite sample that was simulated, or across one of its layers. Whether and where the real crystal orders would depend on its anisotropy and on quantum fluctuations, which are left out.", "The magnons are from linear spin-wave theory without anisotropy, and some spins twist almost freely, at least in one direction, so no stiffness is given for the long waves.", "The remaining notes are on the crystal's structure and ground state.", "Another structure of this formula, one from the Materials Project in space group P1, lies 10 meV per atom below the crystal.", "The magnetic order is undecided, since the lowest states are too close to rank with confidence.", "The gap depends on the order: in r²SCAN+U+rVV10 and on the same k-points, another state, with opposed spins and no net moment, has a gap that is 0.09 eV wider."]}, "run_times": {"this_property": ["r²SCAN+U+rVV10 single point, 22 runs (spin-polarised): from 11 s (19 atoms, 50 k-points) to 1.8 min (38 atoms, 30 k-points) on 16 vCPUs (AMD EPYC), summing to 21 min.", "UppASD, classical Heisenberg Monte Carlo temperature scan with the model's ground state and spin waves (4 spins and 16 couplings per cell, supercells of some thousands of spins): 35 s on 16 vCPUs (AMD EPYC).", "Together these used 5.7 vCPU-hours."]}}